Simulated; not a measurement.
{"formula": "RuGa2", "space_group": "Fddd", "property": "relaxed structure and ground state", "method": {"name": "revPBE+D3", "program": "dft", "in_general": "The crystal is relaxed with density functional theory in a plane-wave PAW code, using revPBE+D3, with spin. That is revPBE, a GGA functional, with the D3(BJ) correction for dispersion forces. DFT starts from a learned potential's guess (PET-MAD or PET-OMat) where that lies near the starting structure, and from the starting structure too where the guess goes far. A few collinear magnetic orders are tried wherever a moment survives, and the relaxation keeps the starting symmetry unless such an order lowers it. All this is at 0 K, for perfectly ordered crystals, without zero-point energy, spin–orbit coupling or a Hubbard U."}, "structure": {"origin_choice": 2, "cell": {"a": 4.704, "b": 8.098, "c": 8.679}, "sites": [["Ru", "8a", 0.125, 0.125, 0.125], ["Ga", "16f", 0.125, 0.4563, 0.125]], "relaxed_in": "revPBE+D3", "starting_structure": "a calculated one from the Materials Project", "before_relaxation": {"space_group": "Fddd", "origin_choice": 2, "cell": {"a": 4.727, "b": 8.189, "c": 8.69}, "sites": [["Ru", "8a", 0.125, 0.125, 0.125], ["Ga", "16f", 0.125, 0.4559, 0.125]]}}, "values": {"volume_Å3_per_atom": 13.78, "density_g_per_cm3": 9.66, "formation_energy_eV_per_atom": -0.491, "band_gap_eV": 0.13, "least_direct_gap_eV": 0.94, "magnetic_order": "none"}, "notes_on_the_results": {"notes": ["Relaxed RuGa₂: space group Fddd, 6 atoms in the primitive cell, 13.78 Å³ per atom, 9.66 g/cm³", "Neighbours: Ru has 10 Ga (4 at 2.55, 2 at 2.68 and 4 at 2.72 Å) and 4 Ru at 3.19 Å. Ga has 5 Ru (2 at 2.55, 1 at 2.68 and 2 at 2.72 Å) and 5 Ga (2 at 2.57, 2 at 2.70 and 1 at 2.73 Å).", "Formation energy: −0.491 eV per atom, from hcp Ru (space group P6_3/mmc) and α-Ga (space group Cmce).", "Magnetism: no moments survive from a start with parallel spins.", "Band gap (revPBE+D3): 0.13 eV, indirect, from Γ to a point near k = (0.66, 0, 0). The least direct gap is 0.94 eV, at a point near k = (0, 0, 0.55). Here k is in the reciprocal axes of the conventional cell."]}, "run_times": {"this_calculation": ["revPBE+D3 single point, 4 runs (6 atoms): from 3 s (135 k-points, light settings) to 5 s (8×8×8 k-mesh) on 4 vCPUs (AMD EPYC), summing to 17 s.", "revPBE+D3 relaxation (6 atoms, 6×6×6 k-mesh, 6 steps): 7 s on 4 vCPUs (AMD EPYC).", "revPBE+D3 single point with band energies, 3 runs (6 atoms, 256 k-points): from 3 s (bands at 15 k-points) to 8 s (bands at 259 k-points) on 4 vCPUs (AMD EPYC), summing to 15 s.", "s-dftd3, D3 dispersion energies at several volumes (6 atoms): 1 s on 4 vCPUs (Intel Xeon).", "Together these used 2.7 vCPU-minutes."]}}